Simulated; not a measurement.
{"formula": "AgGaGe2O6", "space_group": "C2/c", "property": "band gap", "method": {"name": "HSE06, without phonons or spin–orbit coupling, but for the values that name the coupling", "program": "dft", "known_error": "In our tests on 80 compounds of Cu or Ag, HSE06 missed the measured gap by 0.35 eV on average, and was usually too narrow."}, "notes": ["Coordinates of k are in the reciprocal axes of the conventional cell."], "values": {"band_gap_eV": 2.75, "gap_type": "indirect", "valence_top_at": "zone-boundary point k = (0, 1, 0)", "conduction_bottom_at": "Γ", "least_direct_gap_eV": 2.91, "least_direct_gap_at": "Γ", "band_gap_with_spin_orbit_eV": 2.71}, "structure": {"cell": {"a": 10.01, "b": 10.891, "c": 5.489, "beta": 111.08}, "sites": [["Ag", "4e", 0, 0.0958, 0.25], ["Ga", "4e", 0, 0.7822, 0.25], ["Ge", "8f", 0.1889, 0.4179, 0.19], ["O", "8f", 0.0979, 0.2841, 0.065], ["O", "8f", 0.1254, 0.106, 0.6899], ["O", "8f", 0.1461, 0.461, 0.4626]], "relaxed_in": "r²SCAN", "starting_structure": "a calculated one from the Alexandria database"}, "ground_state": {"method": "r²SCAN", "program": "dft", "energy_above_hull_meV_per_atom": 89, "band_gap_eV": 1.47, "magnetic_order": "none"}, "notes_on_the_results": {"notes": ["The gap with spin–orbit coupling is HSE06's, less the 0.04 eV that the coupling takes from the gap in r²SCAN on this structure."]}, "run_times": {"this_property": ["HSE06 single point with band energies (20 atoms, 75 k-points, bands at 5 k-points): 58 s on 16 vCPUs (AMD EPYC).", "r²SCAN+SOC single point with band energies (20 atoms, 36 k-points, with a search for the band edges over many further k-points): 26 s on 16 vCPUs (AMD EPYC).", "Together these used 22 vCPU-minutes.", "Of these, the runs added for a study of the band edges with spin–orbit coupling (methods run: r²SCAN+SOC) used 6.9 vCPU-minutes.", "A calculation may also rest on runs that weren't added for it."]}}